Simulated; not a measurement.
{"material": "amorphous Sc₁O₁.₂₉N₀.₁₄ on Si", "family": "amorphous insulators on silicon, germanium and other cubic channels", "design": {"channel": "Si", "host": "Sc", "guest": null, "share": 0.3, "nitrogen": 0.1}, "what": "one periodic stack of amorphous Sc₁O₁.₂₉N₀.₁₄ and Si(001), with two interfaces", "formula": "Sc49N9O76Si88", "method": "A stack is periodic, with two abrupt interfaces on Si(001), and has no native oxide, interlayer, hydrogen or fixed charge. The insulator has just enough extra anions to take the electrons of the faces' cut bonds. The insulator was melted and quenched between the faces by the learned potential PET-MAD, with every mass set to 25 u, under restraints that keep the channel whole, its back bonds free of anions, the anions apart and the film unpolarised. Then r²SCAN relaxed it for up to about eight steps at one k-point, with the channel's inner planes held, and lined up the two sides by the potentials at their atoms. The insulator's edges are medians over 6 cells of the glass alone, which PET-MAD quenched and r²SCAN relaxed. They are from PBE0 with 1/ε∞ of exact exchange, in one snapshot of PET-MAD's zero-point and 300 K vibrations. The channel's edges are HSE06's at r²SCAN's lattice, with the valence edge raised as spin–orbit coupling raises r²SCAN's. The code is our DFT code, but for the channel's lattice and spin–orbit shift and the glass's ε∞, which are VASP's.", "check_against_measurements": {"summary": "This method failed its check, against internal photoemission from one group on 12 channels and photoemission from seven groups on silicon. Between channels, a change in the insulator's conduction edge over the channel's valence edge was 0.68 eV off (root mean square), where 0.5 was allowed and predicting no change gives 0.70. A change of insulator was 0.69 eV off for electrons, against 0.64, and 0.87 for holes, against 0.92. Without silica, both were about twice as far off as predicting no change. Against internal photoemission, the conduction edges of insulators other than silica lay 0.5 eV too low on silicon, on average, and 0.5 eV too high on germanium. Barriers for holes were 0.7 eV too high on average, and Al₂O₃'s and HfO₂'s on silicon 0.9 to 2.3 eV too high. Nine of the alloy channels weren't compared, SiGe among them. The channel's gap, which the barrier for electrons subtracts, is unchecked, as are the density, the permittivity and the bonds.", "properties": {}}, "caveats": ["The potential feels no long-range field, and it sets where the ions near the interface end up, and so the interface's dipole. Melting eight pairs again in r²SCAN moved their mean barriers by up to 0.7 eV, and the standard errors leave that out.", "A stack has a gap if r²SCAN gives it over 0.3 eV at its one k-point. The others are averaged in, and the mean is unsound if they are the majority.", "By our own rule, a cell is partly crystallised if its cations' strongest Bragg peak is over half a perfect crystal's. Glassy ones have 0.15 to 0.4 of it, and some lie between.", "The hybrid's gaps of these glasses can miss those of real films by about 2 eV either way. Silica's is 9.9 eV against a measured 8.9 (Afanas'ev and Stesmans, 2000)."], "against_photoemission": "This very pair wasn't compared. In the check's Sc₂O₃ on Si, the insulator's conduction edge over the channel's valence edge is 0.33 eV below one group's measured value, and the barrier for holes is 0.51 eV above what follows from that group's gap of the insulator. Nitrogen moves the valence edge, and this design may miss by another amount.", "this_stack": {"electron_barrier_ev": 2.275, "hole_barrier_ev": 1.663, "r2scan_gap_at_one_k_point_ev": 0.039}, "mean_of_all_stacks": {"electron_barrier_ev": 1.734, "hole_barrier_ev": 2.204, "percent_with_a_gap": 80.0}, "partly_crystallised": false, "strongest_bragg_peak_of_the_cations": 0.205, "mean_atom_of_the_channel_faces": {"bonds_to_insulator_anions": 1.875, "bonds_to_insulator_cations": 0.0, "bonds_along_the_face": 0.125, "share_with_under_four_bonds": 0.0}, "largest_force_left_ev_angstrom": 0.22, "quench_ps": 14.1, "structure_from_learned_potential": {"lattice_angstrom": [[10.88, 0.0, 0.0], [0.0, 10.88, 0.0], [0.0, 0.0, 30.702]], "sites_fractional": [["Si", 0.0034, 0.9647, 0.4529], ["Si", 0.2736, 0.27, 0.4418], ["Si", 0.0364, 0.5367, 0.4462], ["Si", 0.2476, 0.7387, 0.441], ["Si", 0.5304, 0.0327, 0.4426], ["Si", 0.7408, 0.2339, 0.452], ["Si", 0.475, 0.4806, 0.4438], ["Si", 0.7769, 0.7782, 0.4448], ["Si", 0.1277, 0.3816, 0.4011], ["Si", 0.3836, 0.1313, 0.3973], ["Si", 0.1326, 0.8765, 0.3989], ["Si", 0.3796, 0.6232, 0.397], ["Si", 0.6324, 0.375, 0.404], ["Si", 0.8877, 0.123, 0.4083], ["Si", 0.6342, 0.8828, 0.4004], ["Si", 0.8822, 0.6305, 0.4017], ["Si", 0.0009, 0.2507, 0.3583], ["Si", 0.2544, 0.0039, 0.3548], ["Si", 0.0029, 0.753, 0.3547], ["Si", 0.2508, 0.5007, 0.3538], ["Si", 0.5081, 0.2576, 0.3545], ["Si", 0.7595, 0.0075, 0.3566], ["Si", 0.5058, 0.7547, 0.3558], ["Si", 0.7537, 0.5025, 0.3575], ["Si", 0.125, 0.125, 0.3101], ["Si", 0.375, 0.375, 0.3101], ["Si", 0.125, 0.625, 0.3101], ["Si", 0.375, 0.875, 0.3101], ["Si", 0.625, 0.125, 0.3101], ["Si", 0.875, 0.375, 0.3101], ["Si", 0.625, 0.625, 0.3101], ["Si", 0.875, 0.875, 0.3101], ["Si", 0.0, 0.0, 0.2658], ["Si", 0.25, 0.25, 0.2658], ["Si", 0.0, 0.5, 0.2658], ["Si", 0.25, 0.75, 0.2658], ["Si", 0.5, 0.0, 0.2658], ["Si", 0.75, 0.25, 0.2658], ["Si", 0.5, 0.5, 0.2658], ["Si", 0.75, 0.75, 0.2658], ["Si", 0.125, 0.375, 0.2215], ["Si", 0.375, 0.125, 0.2215], ["Si", 0.125, 0.875, 0.2215], ["Si", 0.375, 0.625, 0.2215], ["Si", 0.625, 0.375, 0.2215], ["Si", 0.875, 0.125, 0.2215], ["Si", 0.625, 0.875, 0.2215], ["Si", 0.875, 0.625, 0.2215], ["Si", 0.0, 0.25, 0.1772], ["Si", 0.25, 0.0, 0.1772], ["Si", 0.0, 0.75, 0.1772], ["Si", 0.25, 0.5, 0.1772], ["Si", 0.5, 0.25, 0.1772], ["Si", 0.75, 0.0, 0.1772], ["Si", 0.5, 0.75, 0.1772], ["Si", 0.75, 0.5, 0.1772], ["Si", 0.125, 0.125, 0.1329], ["Si", 0.375, 0.375, 0.1329], ["Si", 0.125, 0.625, 0.1329], ["Si", 0.375, 0.875, 0.1329], ["Si", 0.625, 0.125, 0.1329], ["Si", 0.875, 0.375, 0.1329], ["Si", 0.625, 0.625, 0.1329], ["Si", 0.875, 0.875, 0.1329], ["Si", 0.001, 0.9972, 0.0911], ["Si", 0.2506, 0.2503, 0.088], ["Si", 0.9987, 0.4973, 0.0868], ["Si", 0.256, 0.7483, 0.0862], ["Si", 0.4975, 0.9946, 0.088], ["Si", 0.7503, 0.2519, 0.0872], ["Si", 0.5016, 0.4947, 0.0862], ["Si", 0.7508, 0.7478, 0.0882], ["Si", 0.1199, 0.3637, 0.0421], ["Si", 0.3646, 0.1149, 0.0438], ["Si", 0.1219, 0.879, 0.0453], ["Si", 0.3782, 0.6154, 0.04], ["Si", 0.6243, 0.3692, 0.0386], ["Si", 0.8805, 0.1199, 0.0473], ["Si", 0.6157, 0.8597, 0.044], ["Si", 0.8729, 0.6249, 0.0419], ["Si", 0.0269, 0.2035, 0.998], ["Si", 0.1951, 0.0362, 0.999], ["Si", 0.022, 0.7368, 0.9991], ["Si", 0.2191, 0.5128, 0.9982], ["Si", 0.5176, 0.2039, 0.0001], ["Si", 0.7403, 0.0009, 0.0079], ["Si", 0.521, 0.7167, 0.9918], ["Si", 0.7343, 0.5188, 0.9951], ["Sc", 0.1698, 0.4307, 0.7544], ["O", 0.5585, 0.46, 0.6158], ["O", 0.799, 0.9581, 0.9616], ["O", 0.4527, 0.7791, 0.9513], ["Sc", 0.3635, 0.6384, 0.7058], ["Sc", 0.2132, 0.4828, 0.8838], ["Sc", 0.0614, 0.9858, 0.8049], ["O", 0.6122, 0.0903, 0.5954], ["O", 0.1492, 0.9408, 0.6033], ["Sc", 0.7222, 0.7223, 0.5501], ["O", 0.5687, 0.692, 0.6999], ["N", 0.993, 0.4325, 0.5901], ["O", 0.5158, 0.2923, 0.5511], ["O", 0.1888, 0.5318, 0.6442], ["O", 0.0688, 0.1764, 0.6272], ["Sc", 0.4449, 0.99, 0.8238], ["O", 0.4083, 0.4536, 0.6986], ["Sc", 0.5019, 0.8023, 0.8862], ["Sc", 0.3206, 0.2962, 0.5511], ["Sc", 0.2464, 0.9394, 0.7309], ["O", 0.05, 0.9094, 0.8691], ["O", 0.6451, 0.9585, 0.7115], ["O", 0.9162, 0.202, 0.7019], ["O", 0.2177, 0.7346, 0.5628], ["O", 0.5585, 0.841, 0.8199], ["N", 0.3395, 0.0985, 0.5567], ["O", 0.2317, 0.4704, 0.9495], ["O", 0.0106, 0.785, 0.9494], ["O", 0.7706, 0.6346, 0.644], ["Sc", 0.8794, 0.3436, 0.9062], ["N", 0.5571, 0.982, 0.897], ["O", 0.0115, 0.3512, 0.7681], ["O", 0.9107, 0.752, 0.7004], ["O", 0.7133, 0.4522, 0.6979], ["Sc", 0.8994, 0.8849, 0.9064], ["O", 0.8035, 0.471, 0.9506], ["O", 0.3823, 0.159, 0.8628], ["O", 0.0809, 0.9663, 0.5], ["O", 0.6816, 0.2567, 0.899], ["O", 0.0495, 0.982, 0.7297], ["Sc", 0.8956, 0.1443, 0.6418], ["N", 0.3395, 0.8931, 0.8711], ["N", 0.2741, 0.4412, 0.8107], ["O", 0.7528, 0.5271, 0.5561], ["N", 0.3097, 0.4931, 0.5592], ["Sc", 0.1277, 0.5687, 0.5825], ["O", 0.7799, 0.7713, 0.876], ["N", 0.1817, 0.1311, 0.7868], ["O", 0.6377, 0.1089, 0.9913], ["O", 0.4593, 0.9978, 0.4879], ["Sc", 0.5681, 0.4003, 0.7354], ["O", 0.1698, 0.6058, 0.7403], ["O", 0.7918, 0.2913, 0.4968], ["O", 0.8383, 0.5294, 0.7715], ["Sc", 0.3701, 0.6572, 0.5307], ["O", 0.4015, 0.9427, 0.6359], ["O", 0.6196, 0.0746, 0.806], ["N", 0.6398, 0.6284, 0.9743], ["O", 0.2326, 0.9798, 0.9515], ["O", 0.8656, 0.282, 0.8416], ["Sc", 0.5742, 0.1127, 0.74], ["O", 0.1252, 0.6295, 0.0006], ["Sc", 0.0639, 0.8488, 0.5593], ["Sc", 0.2481, 0.0917, 0.6199], ["O", 0.2063, 0.661, 0.8651], ["Sc", 0.8727, 0.9259, 0.7243], ["Sc", 0.8611, 0.799, 0.632], ["Sc", 0.7214, 0.6116, 0.9069], ["O", 0.4285, 0.9718, 0.7564], ["Sc", 0.3839, 0.0357, 0.9137], ["O", 0.0358, 0.4251, 0.8794], ["O", 0.3961, 0.664, 0.6393], ["O", 0.4356, 0.2468, 0.7525], ["Sc", 0.1867, 0.8255, 0.8982], ["Sc", 0.6966, 0.2381, 0.8244], ["O", 0.6623, 0.8234, 0.6132], ["Sc", 0.4596, 0.5005, 0.83], ["Sc", 0.5526, 0.8164, 0.7513], ["O", 0.9616, 0.475, 0.682], ["O", 0.2342, 0.2052, 0.4878], ["O", 0.9919, 0.497, 0.494], ["Sc", 0.8876, 0.4121, 0.5344], ["O", 0.377, 0.3707, 0.4583], ["O", 0.4547, 0.2074, 0.9523], ["O", 0.2319, 0.7854, 0.6893], ["Sc", 0.3211, 0.2472, 0.8064], ["Sc", 0.5234, 0.1079, 0.5398], ["O", 0.8825, 0.8086, 0.5652], ["O", 0.501, 0.5452, 0.4905], ["Sc", 0.731, 0.9268, 0.8278], ["Sc", 0.2361, 0.6895, 0.7978], ["Sc", 0.8567, 0.3623, 0.7288], ["O", 0.5757, 0.6225, 0.8666], ["O", 0.5379, 0.6632, 0.563], ["Sc", 0.7167, 0.6203, 0.8123], ["O", 0.0379, 0.7144, 0.6214], ["Sc", 0.5822, 0.6598, 0.6333], ["Sc", 0.5827, 0.9685, 0.6439], ["O", 0.5378, 0.3344, 0.8303], ["O", 0.3128, 0.7947, 0.484], ["Sc", 0.7623, 0.6321, 0.7158], ["O", 0.5406, 0.1907, 0.6767], ["O", 0.9609, 0.2395, 0.9526], ["N", 0.3061, 0.2887, 0.6223], ["O", 0.6304, 0.1314, 0.467], ["Sc", 0.3649, 0.4751, 0.6249], ["O", 0.875, 0.9656, 0.789], ["O", 0.8519, 0.9714, 0.6565], ["O", 0.4002, 0.4438, 0.8895], ["Sc", 0.5957, 0.2663, 0.6203], ["Sc", 0.0931, 0.1651, 0.7278], ["Sc", 0.2749, 0.0219, 0.5034], ["O", 0.3927, 0.7081, 0.7658], ["Sc", 0.1067, 0.3539, 0.6421], ["Sc", 0.8374, 0.4654, 0.6309], ["O", 0.6969, 0.2684, 0.757], ["Sc", 0.2778, 0.8112, 0.6263], ["O", 0.5832, 0.5323, 0.7794], ["O", 0.2541, 0.093, 0.6904], ["Sc", 0.493, 0.2938, 0.893], ["Sc", 0.572, 0.4774, 0.5485], ["Sc", 0.941, 0.4342, 0.8222], ["O", 0.73, 0.7597, 0.7671], ["O", 0.7088, 0.7336, 0.4883], ["Sc", 0.6934, 0.0797, 0.9196], ["O", 0.8033, 0.5148, 0.8607], ["O", 0.1775, 0.8533, 0.7864], ["O", 0.7778, 0.2852, 0.6228], ["O", 0.1438, 0.6385, 0.4585], ["O", 0.8877, 0.8717, 0.4613], ["O", 0.1821, 0.3198, 0.7037], ["Sc", 0.068, 0.6489, 0.6828], ["O", 0.8133, 0.0242, 0.8758], ["Sc", 0.3551, 0.2544, 0.6902]]}, "structure_after_r2scan": {"lattice_angstrom": [[10.88, 0.0, 0.0], [0.0, 10.88, 0.0], [0.0, 0.0, 30.702]], "sites_fractional": [["Si", 0.9957, 0.9624, 0.4523], ["Si", 0.2676, 0.2644, 0.4383], ["Si", 0.0278, 0.5324, 0.4454], ["Si", 0.2396, 0.7366, 0.4411], ["Si", 0.5212, 0.0336, 0.4428], ["Si", 0.7349, 0.2349, 0.4518], ["Si", 0.4641, 0.4785, 0.4458], ["Si", 0.769, 0.7745, 0.4449], ["Si", 0.1221, 0.3803, 0.3996], ["Si", 0.3821, 0.1302, 0.3946], ["Si", 0.1279, 0.8767, 0.3983], ["Si", 0.3759, 0.623, 0.3972], ["Si", 0.6267, 0.3777, 0.4045], ["Si", 0.8824, 0.123, 0.4078], ["Si", 0.6267, 0.8816, 0.4009], ["Si", 0.8761, 0.6288, 0.4009], ["Si", 0.9976, 0.2483, 0.3576], ["Si", 0.2522, 0.0016, 0.3543], ["Si", 1.0, 0.7509, 0.3549], ["Si", 0.249, 0.4997, 0.3541], ["Si", 0.5082, 0.2581, 0.3543], ["Si", 0.7559, 0.0049, 0.3573], ["Si", 0.5031, 0.7529, 0.3558], ["Si", 0.7505, 0.5006, 0.3572], ["Si", 0.125, 0.125, 0.3101], ["Si", 0.375, 0.375, 0.3101], ["Si", 0.125, 0.625, 0.3101], ["Si", 0.375, 0.875, 0.3101], ["Si", 0.625, 0.125, 0.3101], ["Si", 0.875, 0.375, 0.3101], ["Si", 0.625, 0.625, 0.3101], ["Si", 0.875, 0.875, 0.3101], ["Si", 0.0, 0.0, 0.2658], ["Si", 0.25, 0.25, 0.2658], ["Si", 0.0, 0.5, 0.2658], ["Si", 0.25, 0.75, 0.2658], ["Si", 0.5, 0.0, 0.2658], ["Si", 0.75, 0.25, 0.2658], ["Si", 0.5, 0.5, 0.2658], ["Si", 0.75, 0.75, 0.2658], ["Si", 0.125, 0.375, 0.2215], ["Si", 0.375, 0.125, 0.2215], ["Si", 0.125, 0.875, 0.2215], ["Si", 0.375, 0.625, 0.2215], ["Si", 0.625, 0.375, 0.2215], ["Si", 0.875, 0.125, 0.2215], ["Si", 0.625, 0.875, 0.2215], ["Si", 0.875, 0.625, 0.2215], ["Si", 0.0, 0.25, 0.1772], ["Si", 0.25, 0.0, 0.1772], ["Si", 0.0, 0.75, 0.1772], ["Si", 0.25, 0.5, 0.1772], ["Si", 0.5, 0.25, 0.1772], ["Si", 0.75, 0.0, 0.1772], ["Si", 0.5, 0.75, 0.1772], ["Si", 0.75, 0.5, 0.1772], ["Si", 0.125, 0.125, 0.1329], ["Si", 0.375, 0.375, 0.1329], ["Si", 0.125, 0.625, 0.1329], ["Si", 0.375, 0.875, 0.1329], ["Si", 0.625, 0.125, 0.1329], ["Si", 0.875, 0.375, 0.1329], ["Si", 0.625, 0.625, 0.1329], ["Si", 0.875, 0.875, 0.1329], ["Si", 0.0001, 0.9979, 0.091], ["Si", 0.2492, 0.2522, 0.0882], ["Si", 0.9977, 0.4994, 0.0868], ["Si", 0.255, 0.7489, 0.0862], ["Si", 0.4957, 0.9964, 0.088], ["Si", 0.7491, 0.254, 0.0874], ["Si", 0.5003, 0.4975, 0.086], ["Si", 0.7506, 0.7484, 0.088], ["Si", 0.1176, 0.3664, 0.0423], ["Si", 0.3626, 0.1174, 0.0436], ["Si", 0.1232, 0.8805, 0.0452], ["Si", 0.3762, 0.6183, 0.0394], ["Si", 0.6244, 0.374, 0.0386], ["Si", 0.8804, 0.1239, 0.0476], ["Si", 0.6153, 0.8626, 0.0443], ["Si", 0.8745, 0.6275, 0.0412], ["Si", 0.0255, 0.2068, 0.9981], ["Si", 0.1925, 0.0408, 0.9995], ["Si", 0.0243, 0.7397, 0.9985], ["Si", 0.2175, 0.5129, 0.9975], ["Si", 0.5161, 0.2104, 0.0011], ["Si", 0.738, 0.0068, 0.0092], ["Si", 0.5205, 0.7228, 0.9919], ["Si", 0.7335, 0.5241, 0.9946], ["Sc", 0.1722, 0.4439, 0.7544], ["O", 0.5484, 0.4741, 0.6182], ["O", 0.7933, 0.967, 0.9622], ["O", 0.4521, 0.789, 0.9519], ["Sc", 0.3548, 0.6562, 0.7091], ["Sc", 0.2089, 0.4932, 0.8851], ["Sc", 0.049, 0.9982, 0.8075], ["O", 0.5931, 0.0988, 0.5959], ["O", 0.1425, 0.9531, 0.6007], ["Sc", 0.711, 0.7278, 0.5523], ["O", 0.5483, 0.7104, 0.7006], ["N", 0.9716, 0.4481, 0.593], ["O", 0.508, 0.3012, 0.5502], ["O", 0.1683, 0.5326, 0.6485], ["O", 0.0645, 0.1982, 0.6216], ["Sc", 0.4412, 0.0023, 0.826], ["O", 0.3946, 0.4685, 0.7026], ["Sc", 0.4999, 0.812, 0.8874], ["Sc", 0.3189, 0.3071, 0.5573], ["Sc", 0.2353, 0.9565, 0.7348], ["O", 0.047, 0.9239, 0.8709], ["O", 0.6456, 0.9693, 0.7157], ["O", 0.9286, 0.2509, 0.6915], ["O", 0.2045, 0.739, 0.5636], ["O", 0.557, 0.8513, 0.8208], ["N", 0.3254, 0.1109, 0.5554], ["O", 0.2306, 0.4566, 0.9503], ["O", 0.007, 0.7956, 0.9498], ["O", 0.7512, 0.6503, 0.643], ["Sc", 0.8803, 0.3504, 0.9067], ["N", 0.556, 0.9937, 0.8948], ["O", 0.0092, 0.3644, 0.7671], ["O", 0.8975, 0.7664, 0.6997], ["O", 0.6975, 0.4628, 0.6981], ["Sc", 0.8964, 0.9016, 0.9087], ["O", 0.8021, 0.4792, 0.9493], ["O", 0.3792, 0.1713, 0.8639], ["O", 0.0682, 0.9624, 0.4994], ["O", 0.6765, 0.2699, 0.8981], ["O", 0.0266, 0.0055, 0.7331], ["Sc", 0.8879, 0.159, 0.6379], ["N", 0.3368, 0.9037, 0.872], ["N", 0.2665, 0.4531, 0.8126], ["O", 0.7398, 0.5328, 0.5567], ["N", 0.2983, 0.5001, 0.5642], ["Sc", 0.116, 0.5747, 0.5878], ["O", 0.7746, 0.7891, 0.8779], ["N", 0.1809, 0.1388, 0.787], ["O", 0.6356, 0.1149, 0.9924], ["O", 0.4474, 0.0023, 0.4876], ["Sc", 0.5571, 0.4134, 0.7391], ["O", 0.1592, 0.6192, 0.7425], ["O", 0.7854, 0.2911, 0.4965], ["O", 0.8317, 0.5411, 0.7709], ["Sc", 0.3557, 0.6614, 0.5343], ["O", 0.3894, 0.9527, 0.6371], ["O", 0.6139, 0.0912, 0.8084], ["N", 0.6374, 0.633, 0.9741], ["O", 0.2294, 0.988, 0.9511], ["O", 0.8624, 0.2971, 0.841], ["Sc", 0.571, 0.1239, 0.7431], ["O", 0.1287, 0.6338, 0.9934], ["Sc", 0.051, 0.8488, 0.5626], ["Sc", 0.2346, 0.104, 0.6206], ["O", 0.2003, 0.6724, 0.8675], ["Sc", 0.8506, 0.9314, 0.7289], ["Sc", 0.8438, 0.8172, 0.6339], ["Sc", 0.723, 0.6241, 0.907], ["O", 0.4222, 0.985, 0.758], ["Sc", 0.382, 0.0481, 0.9152], ["O", 0.0319, 0.4346, 0.8799], ["O", 0.3759, 0.6731, 0.6405], ["O", 0.4311, 0.2588, 0.7541], ["Sc", 0.1826, 0.839, 0.9007], ["Sc", 0.691, 0.254, 0.8266], ["O", 0.6482, 0.841, 0.6155], ["Sc", 0.4537, 0.5182, 0.8316], ["Sc", 0.5453, 0.8286, 0.7536], ["O", 0.9363, 0.5037, 0.6835], ["O", 0.2155, 0.1859, 0.4783], ["O", 0.9794, 0.4913, 0.4924], ["Sc", 0.8748, 0.4165, 0.5365], ["O", 0.3676, 0.3655, 0.4569], ["O", 0.4583, 0.213, 0.9519], ["O", 0.2191, 0.8012, 0.6918], ["Sc", 0.3157, 0.2583, 0.8087], ["Sc", 0.5097, 0.1156, 0.5404], ["O", 0.8668, 0.8176, 0.5669], ["O", 0.4848, 0.5443, 0.4922], ["Sc", 0.7217, 0.945, 0.8339], ["Sc", 0.2235, 0.7035, 0.8008], ["Sc", 0.8457, 0.3809, 0.7307], ["O", 0.5763, 0.6352, 0.8671], ["O", 0.5267, 0.6744, 0.5637], ["Sc", 0.7122, 0.6369, 0.8126], ["O", 0.0312, 0.7313, 0.6226], ["Sc", 0.5631, 0.6804, 0.6348], ["Sc", 0.5679, 0.9875, 0.6475], ["O", 0.5311, 0.3516, 0.8303], ["O", 0.302, 0.7932, 0.4842], ["Sc", 0.7557, 0.641, 0.7158], ["O", 0.5346, 0.1822, 0.6787], ["O", 0.9595, 0.2418, 0.9523], ["N", 0.3404, 0.2881, 0.625], ["O", 0.6236, 0.1328, 0.4642], ["Sc", 0.3537, 0.4805, 0.6319], ["O", 0.863, 0.9722, 0.7931], ["O", 0.8437, 0.9909, 0.6579], ["O", 0.3982, 0.4613, 0.8905], ["Sc", 0.5705, 0.2714, 0.6221], ["Sc", 0.0826, 0.1817, 0.7311], ["Sc", 0.2604, 0.0207, 0.5049], ["O", 0.3815, 0.7228, 0.7695], ["Sc", 0.0591, 0.3711, 0.6518], ["Sc", 0.8036, 0.4769, 0.6312], ["O", 0.6934, 0.2813, 0.7578], ["Sc", 0.2639, 0.8238, 0.6288], ["O", 0.5764, 0.5516, 0.7797], ["O", 0.237, 0.1015, 0.6908], ["Sc", 0.4889, 0.3098, 0.8941], ["Sc", 0.5597, 0.4855, 0.552], ["Sc", 0.9404, 0.4479, 0.8227], ["O", 0.7261, 0.7698, 0.7644], ["O", 0.7048, 0.7304, 0.4889], ["Sc", 0.6864, 0.0938, 0.9219], ["O", 0.8041, 0.5339, 0.8591], ["O", 0.1604, 0.8645, 0.7869], ["O", 0.7586, 0.2931, 0.6197], ["O", 0.1353, 0.6347, 0.4558], ["O", 0.8802, 0.8691, 0.4583], ["O", 0.1777, 0.3295, 0.7037], ["Sc", 0.0559, 0.6663, 0.6854], ["O", 0.8116, 0.044, 0.879], ["Sc", 0.348, 0.2537, 0.6931]]}, "definitions": "The barrier for holes is the channel's valence edge less the insulator's, and that for electrons is the insulator's conduction edge less the channel's. By our own rule, the glass's valence edge passes over one filled level for every 20 anions, which in oxides usually puts it 0.2 to 0.7 eV under the highest, and with nitrogen can put it further. Its conduction edge passes over up to as many empty levels that are spread over fewer than ten atoms.", "run_times": ["r²SCAN and HSE06 on the channel's crystal in our DFT code (8 atoms): 26 s on 16 vCPUs (Intel Xeon).", "melt, quench and vibrations of the glass with PET-MAD, 6 runs (107 atoms): 2,250 to 2,379 s each on 4 vCPUs (AMD EPYC).", "r²SCAN relaxation of the glass in our DFT code, 6 runs (107 atoms): 133 to 619 s each on 16 vCPUs (AMD EPYC, Intel Xeon).", "levels of the glass in our DFT code, once with HSE06 and twice with dielectric-dependent PBE0, 6 runs (107 atoms): 190 to 621 s each on 16 vCPUs (AMD EPYC, Intel Xeon).", "melt and quench of the insulator on the channel with PET-MAD, 10 runs (222 atoms): 523 to 1,394 s each on 16 vCPUs (AMD EPYC, Intel Xeon).", "r²SCAN relaxation of the stack in our DFT code, 10 runs (222 atoms): 98 to 248 s each on 16 vCPUs (AMD EPYC, Intel Xeon)."]}